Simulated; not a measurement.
{"title": "A matched pair for the selective deposition of Ru: Ru(EtCp)₂, with HBpin as the inhibitor, on Ru(0001) and on SiOCH", "precursor": "Ru(EtCp)₂ [bis(ethylcyclopentadienyl)ruthenium]", "inhibitor": "HBpin [pinacolborane]", "series": ["Selective deposition: Ru(EtCp)₂ [bis(ethylcyclopentadienyl)ruthenium], after each inhibitor, on two surfaces. The first is bare Ru(0001), and the second is methylated amorphous SiO₂ (a model of SiOCH), with 2.8 Si–CH₃ and 1.4 OH per nm²"], "method": "Plane-wave PAW DFT, on periodic slabs. Learned potentials quenched any glass and proposed the poses and paths, and r²SCAN+rVV10 refined the lowest, so it gives the structures, bond lengths and charges. The other functionals' energies are single points on those structures, with hybrids only where the slab has a gap. A lower pose or path may exist, and only a few sorts of first reaction were searched. On a layer those were up to three sorts at what is left of the surface, and one attack on the inhibitor.", "known_errors": "Such calculations failed our test of whether they predict a measured selectivity. A kinetic rule, which we fixed beforehand, turned their energies into a call of growth on one surface, on the other, or with no selectivity. It was right for 22 of 50 published cases (44%), where always saying “no selectivity” is right for 25. Of the 25 selective cases it got 6 and had 3 backwards, and it called 9 of the other 25 selective. Where all the functionals agreed it was right for 19 of 38. On 24 further cases it got 11, as does that same guess. This tests the slabs, the energies and that rule together, and says nothing of any one energy's accuracy. The simpler comparisons of rates that are given here weren't tested themselves, and neither they nor the methods' agreement should be read as a forecast of whether or where a film grows. Each surface is one small, ideal patch, which is taken to stay as it is. A rate is that of the most reactive site that was found, however scarce, so a face with few such sites can seem as reactive as one with many. Steps, grain boundaries, dirt, later reactions, the precursor's decomposition in the gas and the growth of nuclei are left out, so a ratio of first steps' rates isn't a film's selectivity. This method's transition states missed our check against measurements: r²SCAN+rVV10 put 18 of 19, mostly of small molecules on silicon and metals, lower against the gas than experiments do, and was off by 0.38 eV on average (76% of their mean size, or 3.7 decades in a rate at 250 °C), and rev-vdW-DF2 by 0.30 eV (59%). A second check judged r²SCAN+rVV10's mean errors by pass marks that we fixed beforehand. Its measurements are mostly of small molecules, and its desorptions mostly of weakly bound ones, near 200 K. The 55 free-energy barriers to desorption from metals were 22% off, mostly too high, which passes, but is no better than guessing one value for all (rev-vdW-DF2 was 30% off, mostly too low, and misses). Without Au and Ag r²SCAN+rVV10's error is 32%, which would miss. The 31 on bare oxides and graphite were 18% off, which passes (rev-vdW-DF2 was 29% off, and misses). The 20 prefactors of desorption were 1.5 decades off, mostly too high, which only just passes, but is no better than guessing one value for all. The 16 free-energy barriers to a first reaction on metals were 26% off, mostly too low, which misses (rev-vdW-DF2 was 26% off, mostly too low, and misses). The 14 free-energy barriers to a layer's decomposition on metals were 51% off, mostly too high, which misses, and is no better than guessing one value for all (rev-vdW-DF2 was 50% off, and misses). The worst was four times too high, in a perfect layer that left its fragments no free site, and 3 more layers gave no value. The 10 chances that a precursor reacts at a collision were 4.2 decades off, too high in 8, which misses, and is no better than guessing one value for all (rev-vdW-DF2 was 4.0 decades off, too high in 8, and misses). About half of those references are our estimates from the dose that saturates a face, whereas the calculation is for its best site. The 12 chances that H₂ or CH₄ reacts at a collision with a metal were 1.6 decades off, too high in 12, which passes (rev-vdW-DF2 was 1.0 decades off, too high in 10, and passes). The 43 full layers' densities were 27% off, which misses. On metals the outcome was right for 42 of 43 molecules that react on heating, and 18 of 27 that leave whole, which misses. Another 5 of its slowest cases hadn't ended. No rate was checked for a precursor of Mo, Ru or Hf, on a native oxide, or for any precursor on a layer. The SiOCH slab may not be in its lowest form. ", "definitions": "Energies are electronic ones, in eV, with no zero-point term. A binding energy, a top and a reaction energy count from the surface and the molecule apart, and are negative where they lie lower. A reaction's top is its highest saddle, or what stands in for one, and its products may lie higher still. Its barrier is that top above the whole molecule's bound state, as it's given. No barrier was searched between that state and the gas or a path's start, so the desorption barrier is taken as the binding's size. A reaction's values are those of the site where its path was followed, and its product may lie lower at another. A table of the fastest reaction's rates takes each method's own fastest at each temperature. But on a layer each reaction's way in from the gas was followed too, and gives the top where it's the harder step. A star marks what is bound to the surface, and ·H a molecule or ligand that has taken up a hydrogen.", "rates": {"about": "Rates are by transition-state theory, from each named method's energies on r²SCAN+rVV10's structures, with a value for each temperature. The spread is the range of the methods' logarithms. rev-vdW-DF2 and optB88-vdW are close kin, so their agreement shows little. Gases are ideal, with their translation, rigid rotation, symmetry number and spin. Calculated vibrations are r²SCAN+rVV10's harmonic ones, of the whole molecule and of the surface's light atoms that it engages. A small imaginary one counts as real, and any under 50 cm⁻¹ is raised to that. Estimated vibrations come from a rule of ours, which turns a gas's rigid motions into soft vibrations and is fitted to calculated ones, so their prefactors are only typical ones. On 919 calculated states, most of them outside that fit, it misses the free energy's thermal part by 12% on average (about 13-fold in a rate at 280 °C), and by far more with bulky ligands, so it's shifted to match a like calculated state where there is one. For a bulky precursor that is bonded or reacting on an insulator's layer, that shift instead comes from fits of ours to how tightly its structure is held, made on about 4,000 calculated states. With each face left out in turn, they miss those states' thermal part by 5% on average (about threefold in a rate at 250 °C). They're less sure in the most crowded states, and at a top that is no saddle. On a conductor's layer the same fits are used, and are less sure, since they were made on insulators. They're corrected there by half of their mean miss on the clean face, for that precursor or else for others. Every site is taken to cover 0.2 nm², to match the calculated one, to ignore its neighbours and to trap each molecule that strikes it while it's empty. Desorption follows from that by detailed balance. “At once” marks a constant over kT/h, about 10¹³ s⁻¹, where this theory fails and no spread is given. A reaction's rate is how fast an unreacted site is converted for good, if that were its only reaction. A product can fall back until its by-product leaves, or until a further step uses it up, which is assumed to take a second. Only the time that a site spends unreacted is counted, so a rate can exceed that step's. An H atom that splits off an arriving molecule on a metal is assumed not to return. The rate includes the wait for a molecule, so it can't exceed the collisions, and methods that all reach that limit may still differ on the barrier. Tunnelling, other conformers and a weakly bound molecule's free gliding are left out, so the spread isn't the whole error. These are single steps on an ideal face, and not rates of growth.", "celsius": [150, 250, 350], "pressures_Pa": {"precursor": 10, "inhibitor": 100}}, "surfaces": {"Ru(0001)": {"is": "bare Ru(0001)", "work_function_eV": {"r²SCAN+rVV10": 5.15}}, "SiOCH": {"is": "methylated amorphous SiO₂ (a model of SiOCH), with 2.8 Si–CH₃ and 1.4 OH per nm²", "note": "This is one patch of 1.5 nm² of one glass, whose sites differ from each other and from other patches'. It has strained small rings, and hollows about 5 Å deep. Its methyls are all on top, where a real low-k film also has them inside, and often pores.", "slab's_band_edges_from_the_vacuum_eV": {"r²SCAN+rVV10": {"highest_filled": -7.73, "lowest_empty": -1.43}, "HSE06-D3(BJ)": {"highest_filled": -8.57, "lowest_empty": -1.24}}}}, "precursor_on_the_clean_surfaces": {"Ru(0001)": {"cell": "1.01 nm², 64 atoms before the gas, 3×3 k-points and 510 eV", "doubts": ["Some of these results are doubtful; see the notes after them."], "whole_molecule": {"held_by": "3 bonds between its Ru and the face's Ru and 5 bonds between its C and the face's Ru", "shortest_distances_Å": {"its Ru to the face's Ru": 2.56, "its C to the face's Ru": 2.14}, "its_most_stretched_bond": "Ru–C, by 114%", "bader_charge_of_the_bound_molecule_e": -0.38, "binding_energy_eV": {"r²SCAN+rVV10": -3.15, "rev-vdW-DF2": -2.7, "optB88-vdW": -2.62, "spread": "0.53 eV (17%)"}, "vibrations": "calculated", "desorption": {"log10_prefactor_per_second_at_250_C": 18.1, "log10_rate_constant_per_second": {"r²SCAN+rVV10": [-20.3, -13.0, -8.0], "rev-vdW-DF2": [-15.0, -8.6, -4.3], "optB88-vdW": [-14.0, -7.9, -3.7], "spread": [6.3, 5.1, 4.3]}}}, "fastest_reaction_by_r²SCAN+rVV10_at_250_C": {"equation": "Ru(EtCp)₂ → C₁₄H₁₇Ru* + H*, by C–H scission", "doubts": ["Its top is the highest structure on the lowest way through all that DFT's search calculated, and may be no true saddle.", "Some of these results are doubtful; see the notes after them."], "sort": "scission of one of its C–H bonds", "lengths_at_its_top_Å": {"C–H, parting": 1.44}, "bader_charge_of_the_gas's_atoms_at_its_end_e": -0.59, "barrier_eV": {"r²SCAN+rVV10": 0.21, "rev-vdW-DF2": 0.18, "optB88-vdW": 0.22, "spread": "0.04 eV (19%)"}, "reaction_energy_eV": {"r²SCAN+rVV10": -3.94, "rev-vdW-DF2": -3.44, "optB88-vdW": -3.31, "spread": "0.63 eV (16%)"}, "vibrations": "calculated", "log10_prefactor_per_second_at_250_C": 13.0, "notes_on_the_results": {"doubts": ["An approximate top stands in for its transition state, so its rate is rough.", "On its path the molecule comes near its periodic image, so the values include that contact."]}}, "log10_rate_of_the_fastest_reaction_per_site_per_second": {"r²SCAN+rVV10": [4.2, 4.1, 4.1], "rev-vdW-DF2": [4.2, 4.1, 4.1], "optB88-vdW": [4.2, 4.1, 4.1], "spread": [0.0, 0.0, 0.0]}, "other_reactions": [{"equation": "Ru(EtCp)₂ → Ru(EtCp)* + EtCp*", "no_result": "DFT followed it, but its top, its product or its rate was unsound, so its values are left out. As calculated it wasn't clearly faster than those that are given, though it might be."}], "notes_on_the_results": {"doubts": ["The bound molecule comes within 2.3 Å of its periodic image, so its energy includes that contact.", "The bound molecule has a bond far longer than in the gas (Ru–C, by 114%), so it's only loosely called whole. Its binding, and the barriers that count from it, are those of a molecule that has already opened or partly come apart."]}}, "SiOCH": {"cell": "1.45 nm², 109 atoms before the gas, 1×1 k-points and 540 eV", "whole_molecule": {"held_by": "no bond or hydrogen bond, going by distances", "shortest_distances_Å": {"its C to the face's H": 2.1}, "bader_charge_of_the_bound_molecule_e": 0.03, "binding_energy_eV": {"r²SCAN+rVV10": -0.84, "rev-vdW-DF2": -0.77, "optB88-vdW": -1.1, "HSE06-D3(BJ)": -0.97, "ωB97M-V": -0.9, "spread": "0.33 eV (39%)"}, "vibrations": "calculated", "desorption": {"log10_prefactor_per_second_at_250_C": 17.3, "log10_rate_constant_per_second": {"r²SCAN+rVV10": [8.6, 10.3, 11.4], "rev-vdW-DF2": [9.3, 10.9, 11.9], "optB88-vdW": [5.5, 7.8, 9.3], "HSE06-D3(BJ)": [7.0, 9.0, 10.3], "ωB97M-V": [7.8, 9.6, 10.8], "spread": [3.8, 3.1, 2.6]}}}, "fastest_reaction_by_r²SCAN+rVV10_at_250_C": {"equation": "O–H* + Ru(EtCp)₂ → O–Ru(EtCp)* + EtCpH", "doubts": ["Some of these results are doubtful; see the notes after them."], "sort": "exchange of its EtCp with the face's O–H", "lengths_at_its_top_Å": {"O–H, parting": 1.24, "H–C, forming": 1.35, "Ru–O, forming": 2.17}, "barrier_eV": {"r²SCAN+rVV10": 2.02, "rev-vdW-DF2": 1.98, "optB88-vdW": 1.91, "HSE06-D3(BJ)": 2.21, "ωB97M-V": 2.35, "spread": "0.44 eV (22%)"}, "reaction_energy_with_the_by_product_in_the_gas_eV": {"r²SCAN+rVV10": 1.98, "rev-vdW-DF2": 1.89, "optB88-vdW": 1.57, "HSE06-D3(BJ)": 1.96, "ωB97M-V": 2.02, "spread": "0.45 eV (23%)"}, "desorption_barrier_of_the_by_product_eV": {"r²SCAN+rVV10": 1.73, "rev-vdW-DF2": 1.62, "optB88-vdW": 1.71, "HSE06-D3(BJ)": 1.57, "ωB97M-V": 1.57, "spread": "0.16 eV (9%)"}, "vibrations": "calculated", "log10_prefactor_per_second_at_250_C": 12.2, "notes_on_the_results": {"doubts": ["A stretch of its way has no located saddle, and a higher one may lie there."]}}, "log10_rate_of_the_fastest_reaction_per_site_per_second": {"r²SCAN+rVV10": [-18.6, -14.5, -11.5], "rev-vdW-DF2": [-17.8, -13.6, -10.9], "optB88-vdW": [-13.9, -10.6, -8.3], "HSE06-D3(BJ)": [-18.7, -14.3, -11.4], "ωB97M-V": [-19.5, -15.1, -12.5], "spread": [5.6, 4.5, 4.2]}}}, "inhibitor_on_the_clean_surfaces": {"SiOCH": {"cell": "1.45 nm², 109 atoms before the gas, 1×1 k-points and 540 eV", "whole_molecule": {"held_by": "1 hydrogen bond between its O and the face's H", "shortest_distances_Å": {"its O to the face's H": 1.82}, "bader_charge_of_the_bound_molecule_e": 0.02, "binding_energy_eV": {"r²SCAN+rVV10": -0.77, "rev-vdW-DF2": -0.71, "optB88-vdW": -0.96, "HSE06-D3(BJ)": -0.82, "ωB97M-V": -0.83, "spread": "0.25 eV (32%)"}, "vibrations": "calculated", "desorption": {"log10_prefactor_per_second_at_250_C": 17.3, "log10_rate_constant_per_second": {"r²SCAN+rVV10": [9.5, 11.0, 12.0], "rev-vdW-DF2": [10.2, 11.6, 12.5], "optB88-vdW": [7.2, 9.1, 10.4], "HSE06-D3(BJ)": [8.9, 10.5, 11.6], "ωB97M-V": [8.8, 10.4, 11.5], "spread": [3.0, 2.5, 2.1]}}}, "fastest_reaction_by_r²SCAN+rVV10_at_250_C": {"equation": "O–H* + HBpin → O–B(pin)* + H₂", "sort": "exchange of its H with the face's O–H", "lengths_at_its_top_Å": {"O–H, parting": 1.19, "B–H, parting": 1.36, "H–H, forming": 1.07, "B–O, forming": 1.62}, "barrier_eV": {"r²SCAN+rVV10": 1.68, "rev-vdW-DF2": 1.68, "optB88-vdW": 1.8, "HSE06-D3(BJ)": 1.74, "ωB97M-V": 1.87, "spread": "0.19 eV (11%)"}, "top_eV": {"r²SCAN+rVV10": 0.92, "rev-vdW-DF2": 0.97, "optB88-vdW": 0.84, "HSE06-D3(BJ)": 0.93, "ωB97M-V": 1.04, "spread": "0.20 eV (22%)"}, "reaction_energy_with_the_by_product_in_the_gas_eV": {"r²SCAN+rVV10": -1.25, "rev-vdW-DF2": -1.17, "optB88-vdW": -1.34, "HSE06-D3(BJ)": -1.22, "ωB97M-V": -1.25, "spread": "0.17 eV (14%)"}, "desorption_barrier_of_the_by_product_eV": {"r²SCAN+rVV10": 0.08, "rev-vdW-DF2": 0.09, "optB88-vdW": 0.13, "HSE06-D3(BJ)": 0.1, "ωB97M-V": 0.09, "spread": "0.05 eV"}, "vibrations": "calculated", "log10_prefactor_per_second_at_250_C": 12.5}, "log10_rate_of_the_fastest_reaction_per_site_per_second": {"r²SCAN+rVV10": [-10.1, -8.2, -6.8], "rev-vdW-DF2": [-10.8, -8.7, -7.3], "optB88-vdW": [-9.3, -7.5, -6.2], "HSE06-D3(BJ)": [-10.2, -8.2, -6.9], "ωB97M-V": [-11.6, -9.4, -7.8], "spread": [2.3, 1.9, 1.6]}}}, "inhibitor_layers": {"Ru(0001)": {"form": "a layer of BC₆H₁₂O₂ from HBpin, held by B–Ru and O–Ru bonds (HBpin → BC₆H₁₂O₂* + ½ H₂)", "molecules_in_the_cell": 4, "molecules_per_nm2": 2.5, "height_Å": 5.9, "bonds_to_the_face": {"B–Ru": {"for_each_molecule": 1.5, "mean_Å": 2.27}, "O–Ru": {"for_each_molecule": 1.0, "mean_Å": 2.24}}, "share_of_the_face_hidden_from_above": 0.91, "widest_opening_from_above_Å": 1.5, "widest_opening_with_one_missing_Å": 5.1, "energy_of_adding_the_first_eV": {"r²SCAN+rVV10": -1.46, "rev-vdW-DF2": -1.14, "optB88-vdW": -1.14, "spread": "0.32 eV (22%)"}}, "SiOCH": {"no_layer": "No layer was built, since by r²SCAN+rVV10 the whole molecule leaves within a second even at 100 °C, and no reaction that was found would leave a lasting product within an hour at 1 kPa and up to 400 °C."}}, "precursor_on_a_full_layer": {"Ru(0001)": {"cell": "1.57 nm², with 184 atoms in the slab and its layer, 2×2 k-points and a cutoff of 540 eV", "not_searched": ["The clean face's reaction Ru(EtCp)₂ → Ru(EtCp)* + EtCp* wasn't searched here."], "whole_molecule": {"held_by": "no bond or hydrogen bond, going by distances", "shortest_distances_Å": {"its C to an inhibitor's H": 2.62}, "height_of_its_Ru_above_the_undisturbed_layer's_highest_heavy_atom_Å": 2.6, "bader_charge_of_the_bound_molecule_e": 0.0, "binding_energy_eV": {"r²SCAN+rVV10": -0.65, "rev-vdW-DF2": -0.55, "optB88-vdW": -0.81, "spread": "0.26 eV (40%)"}, "vibrations": "estimated", "desorption": {"log10_prefactor_per_second_at_250_C": 18.2, "log10_rate_constant_per_second": {"r²SCAN+rVV10": [11.8, 13.0, "at once"], "rev-vdW-DF2": ["at once", "at once", "at once"], "optB88-vdW": [10.0, 11.6, 12.6]}}}, "fastest_reaction_by_r²SCAN+rVV10_at_250_C": {"equation": "Ru(EtCp)₂ → C₁₄H₁₇Ru* + H*, by C–H scission", "doubts": ["Some of these results are doubtful; see the notes after them."], "sort": "scission of one of its C–H bonds", "lengths_at_its_top_Å": {"C–H, parting": 1.58}, "barrier_eV": {"r²SCAN+rVV10": 1.83, "rev-vdW-DF2": 2.07, "optB88-vdW": 2.09, "spread": "0.26 eV (14%)"}, "reaction_energy_eV": {"r²SCAN+rVV10": 0.43, "rev-vdW-DF2": 0.84, "optB88-vdW": 0.61, "spread": "0.41 eV (95%)"}, "vibrations": "estimated", "log10_prefactor_per_second_at_250_C": 11.9, "notes_on_the_results": {"doubts": ["By r²SCAN+rVV10 at 250 °C its H could return within a second, so its rate holds only if that H is carried off."]}}, "log10_rate_of_the_fastest_reaction_per_site_per_second": {"r²SCAN+rVV10": [-15.2, -12.8, -11.1], "rev-vdW-DF2": [-19.1, -16.0, -13.8], "optB88-vdW": [-16.4, -13.7, -11.9], "spread": [3.9, 3.2, 2.7]}}}, "comparison": {"about": "These are calculated steps on ideal slabs, and no forecast of whether or where a film grows, even where the methods agree. A rule that we built on such steps called 22 of 50 published cases of selective deposition rightly (44%), where always saying “no selectivity” gets 25. What follows comes from the same states as the rates above. The precursor's uptake is how often an empty site gains it for at least a second. Where the bound molecule stays that long, every collision is assumed to count, less any that a calculated saddle before that state turns back. Otherwise it's the collisions times the chance of its likeliest reaction that leaves its central atom there. It has a range where a product can fall back or carry that atom off, or where the whole molecule, if it ignored its neighbours, would fill most sites but leaves within a second, as the further step that uses that state up takes a second or no time. Where r²SCAN+rVV10 has a by-product leave within that second, its calculated exit is the further step, and gives no range. By our own criterion the inhibitor stays where a lone molecule takes the layer's form within 100 s at 100 Pa, and then can't return to the gas within a second. A form that loses an H to a metal, or an acidic one to a bare metallic nitride's N or a metal's adsorbed O (whose hop to the metal is assumed), stays instead unless it's over 0.2 eV uphill in free energy, with that H adsorbed or gone as H₂ at 0.1 Pa, and always where we lack the H's energy. The layer is then taken to be complete, unless heat removes one of its molecules, or takes one over the top of a scission on a metal (other than a β hydrogen's), within a second, which may only thin it, and the precursor then has no rate. Nor has it where a form that wouldn't last crosses such a top, or loses one of two fragments other than H, sooner than it returns to the gas. Otherwise, where no form stays the surface is taken to be clean, though a few molecules may still break there, and where only another form does, whose layer wasn't calculated, the precursor has no rate. A layer is full by our own cut-off on what a further molecule gains, and a missing molecule's site is as it was before the inhibitor came. Further bonds, cross-links and reactions of a molecule's leftover ligands are left out, and only a few sorts of loss were searched. A form that has given off a by-product is assumed not to return, though on a hydroxylated oxide it might, by taking a neighbouring OH's proton.", "the_inhibitor's_fate": {"Ru(0001)": {"note": "These leave out its decomposition, which has no calculated rate.", "r²SCAN+rVV10": ["stays unless it decomposes", "stays unless it decomposes", "stays unless it decomposes"], "rev-vdW-DF2": ["stays unless it decomposes", "stays unless it decomposes", "stays unless it decomposes"]}, "SiOCH": {"r²SCAN+rVV10": ["reacts too slowly to stay", "reacts too slowly to stay", "reacts too slowly to stay"], "rev-vdW-DF2": ["reacts too slowly to stay", "reacts too slowly to stay", "reacts too slowly to stay"], "optB88-vdW": ["reacts too slowly to stay", "reacts too slowly to stay", "reacts too slowly to stay"], "HSE06-D3(BJ)": ["reacts too slowly to stay", "reacts too slowly to stay", "reacts too slowly to stay"], "ωB97M-V": ["reacts too slowly to stay", "reacts too slowly to stay", "reacts too slowly to stay"]}}, "log10_of_the_precursor's_uptake_on_Ru(0001)_over_that_on_SiOCH": {"without the inhibitor": {"r²SCAN+rVV10": ["18.8 to 22.8", 18.6, 15.6], "rev-vdW-DF2": ["19.1 to 22.0", 17.8, 15.0], "optB88-vdW": ["14.4 to 18.1", 14.7, 12.4], "spread": [4.7, 3.9, 3.2]}}, "at_250_C": {"the inhibitor": "By r²SCAN+rVV10, on Ru(0001) the inhibitor stays unless it decomposes, and on SiOCH it reacts too slowly to stay. On Ru(0001) no rate is given for the layer's loss by heat or H₂. The film's own surface is like Ru(0001), so in this model further doses of the inhibitor would fare on the film as they do there.", "without the inhibitor": "By r²SCAN+rVV10, on Ru(0001) the precursor binds by 3.2 eV and stays, and is assumed to be taken up at every collision, which is an upper limit, as any barrier on its way in is left out. On Ru(0001) its bound state already has a bond far longer than in the gas, and so is partly reacted. On SiOCH the precursor is taken up by reacting (O–H* + Ru(EtCp)₂ → O–Ru(EtCp)* + EtCpH), at under 10^-10 s⁻¹. On SiOCH part of that reaction's way has no calculated top, so the rate may be too high. Its calculated uptake is at least tenfold faster on Ru(0001) by all 3 methods."}}, "run_times": {"about": "Measured hours of all the calculations that this pair draws on, most of which other records share. A card is a GPU.", "programs": ["dft", "dft", "PET-MAD-S 1.6.0", "dft-python", "simple-dftd3 1.7"], "r²SCAN+rVV10": {"core_hours": 1573.3, "card_hours": 0.3}, "rev-vdW-DF2": {"core_hours": 136.76}, "optB88-vdW": {"core_hours": 152.12}, "HSE06-D3(BJ)": {"core_hours": 11.88, "card_hours": 0.03}, "ωB97M-V": {"core_hours": 26.96, "card_hours": 0.08}, "searches, and other runs": {"core_hours": 372.67, "card_hours": 0.18}}}